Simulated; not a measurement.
{"formula": "KBaPO4", "space_group": "Pnma", "property": "electronic permittivity and Born charges", "method": {"name": "HSE06 perturbation theory, with the ions held, on the structure from r²SCAN", "program": "dft", "known_error": "In our tests of HSE06 on 19 crystals without moments, the electronic permittivity was typically 2% from the measured one, and at worst 35% too low."}, "notes": ["The indices and the reflectance, at normal incidence, hold well below the gap and above the vibrations, and the polarisability is by Clausius and Mossotti's relation. A single permittivity is a mean over directions, and the single index and the reflectance follow from the mean electronic permittivity. The principal indices are listed lowest first, and the birefringence is their spread.", "Tensors have x along a and y in the plane of a and b, and a Born tensor is that of the atom at its site's listed position, with a row for each direction of the field. An element's sites are numbered in the structure's order.", "The structure's stability wasn't tested in HSE06.", "The remaining notes are on the crystal's structure and ground state.", "The gap in r²SCAN is typically 20 to 30% too narrow, by our tests."], "structure": {"cell": {"a": 7.713, "b": 5.661, "c": 10.004}, "sites": [["K", "4c", 0.1606, 0.25, 0.0853], ["Ba", "4c", 0.4902, 0.25, 0.8062], ["P", "4c", 0.2362, 0.25, 0.4178], ["O", "4c", 0.0354, 0.25, 0.4152], ["O", "4c", 0.3016, 0.25, 0.5645], ["O", "8d", 0.1966, 0.5261, 0.8467]], "relaxed_in": "r²SCAN", "starting_structure": "a measured one from the Crystallography Open Database"}, "values": {"electronic_permittivity": 2.68, "refractive_index": 1.64, "principal_refractive_indices": [1.632, 1.638, 1.639], "birefringence": 0.007, "reflectance_below_the_gap": 0.058, "electronic_polarisability_Å3_per_formula_unit": 9.35, "electronic_permittivity_tensor": [[2.66, 0, 0], [0, 2.69, 0], [0, 0, 2.68]], "born_charges_e": [{"site": "K", "mean": 1.22, "tensor": [[1.24, 0, -0.03], [0, 1.22, 0], [0, 0, 1.2]]}, {"site": "Ba", "mean": 2.72, "tensor": [[2.77, 0, -0.02], [0, 2.64, 0], [-0.04, 0, 2.74]]}, {"site": "P", "mean": 3.25, "tensor": [[2.96, 0, -0.02], [0, 3.46, 0], [-0.1, 0, 3.32]]}, {"site": "O1", "mean": -1.74, "tensor": [[-2.18, 0, 0.05], [0, -1.52, 0], [0.11, 0, -1.52]]}, {"site": "O2", "mean": -1.81, "tensor": [[-1.59, 0, -0.31], [0, -1.28, 0], [-0.31, 0, -2.55]]}, {"site": "O3", "mean": -1.82, "tensor": [[-1.6, -0.27, -0.25], [-0.31, -2.26, -0.6], [-0.27, -0.6, -1.6]]}]}, "ground_state": {"method": "r²SCAN", "program": "dft", "energy_above_hull_meV_per_atom": 0, "magnetic_order": "none"}, "run_times": {"this_property": ["HSE06 single point (28 atoms, 8 k-points): 18 s on 16 vCPUs (AMD EPYC).", "HSE06 DFPT permittivity and Born charges with their ground state (28 atoms, 8 k-points, further k-points of its own for the field's response): 77 s on 16 vCPUs (AMD EPYC).", "Together these used 25 vCPU-minutes."]}}